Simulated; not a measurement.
{"material": "NiAs on 6H-SiC(000-1)", "family": "contacts to silicon carbide", "design": {"semiconductor": "6H-SiC", "face": "(000-1)", "contact": "NiAs"}, "name": "NiAs on 6H-SiC(000-1)", "semiconductor": "6H-SiC", "semiconductor_face": "(000-1)", "contact": "NiAs", "contact_structure": "NiAs type", "contact_space_group": "P6_3/mmc", "spin": "none, so any magnetic order is left out", "terminating_element": null, "segregated_element": null, "method": "Periodic cells of alternating semiconductor and contact, each with two interfaces and its own orientation of the contact, which takes the strain. The learned potential PET-MAD chose each cell's endings and arrangement. Our DFT code then relaxed all but the semiconductor's middle in r²SCAN (PAW, 480 eV). A barrier joins r²SCAN's Fermi level to the bulk's HSE06 band edges through the electrostatic potential in that middle, with spin–orbit coupling in the valence edge. It is the named face's, and the interface energy is the mean of that face's and the opposite one's. The interface energy is against the bulk semiconductor and the strained contact, whose strain energy is the learned potential's, at the chemical potentials given, which are in the middle of any range that is left free, and against the pure element for any added atoms. That with no reservoir has each cell at the potentials that favour it least, of those that the two crystals allow. A relaxation has settled once its forces are under 0.12 eV/Å and the next step promises under 0.03 eV, or once they are under 0.35 eV/Å and two steps have gained under 0.03 eV.", "check_against_measurements": {"summary": "This method failed its comparison with measurements on such contacts. Against 8 published barriers of cleanly laid or reacted contacts on bare 6H-SiC, it was 0.39 eV off (root mean square), and 0.18 eV too high on average. Seven more, on oxygen-covered 3C-SiC, were 0.71 eV too low. Over all 15, the difference between two contacts was 0.51 eV off, which is worse than the 0.41 eV of predicting none, and had the right sign in only 12 of 23 pairs that differ by 0.2 eV or more. Most compounds, and interface energies, are unchecked. The calculated gaps are 0.11 to 0.14 eV under the measured ones in Hara's thesis (Kyoto University). So these values are this method's, and aren't known to be a real contact's.", "properties": {}}, "notes": ["with one cell, the barrier is that of the arrangement found, and another search could give a different one", "on this polar face the barrier is rough, as the potential's slope in the semiconductor's middle is followed in a straight line to the face", "arsenic's chemical potential is against its layers as r²SCAN relaxed them, which lie much further apart than in grey arsenic", "every interface is clean and at 0 K; the search lets the outer 3 to 4 Å of each crystal mix, which for a reactive metal can take up most or all of the contact, as that may be only 11 Å thick", "the search is short and can miss the lowest arrangement, and the barriers have no image lowering or band bending", "the k-mesh is shifted to leave out the zone's centre, so states at a band's very edge aren't sampled; a negative barrier means that the Fermi level lies in the band, and its size is rough", "VASP supplied the band edges' small steps from the k-mesh to the true extrema, and the spin–orbit shift", "the search could add or remove outer atoms, so the element that meets the contact needn't be the one that usually ends this face"], "electron_barrier_eV": 1.14, "hole_barrier_eV": 1.77, "hse06_band_gap_eV": 2.91, "interface_energy_J_per_m2": 1.29, "interface_energy_with_no_reservoir_J_per_m2": 1.71, "values_are": "means over the cells", "cells_without_a_result": 0, "barrier_standard_error_eV": 0.27, "barrier_standard_error_is": "from the 0.27 eV by which such a contact's cells usually scatter", "chemical_potentials_against_the_elements_eV": {"Si": -0.36, "C": -0.36, "Ni": -0.29, "As": -0.29}, "cells": [{"contact_face": "(0001)", "contact_strains_percent": [-1.4, -1.4], "area_angstrom2": 32.8, "formula": "C32As18Ni19Si36", "electron_barrier_eV": 1.14, "hole_barrier_eV": 1.77, "interface_energy_J_per_m2": 1.29, "rough_electron_barrier_at_the_opposite_face_eV": 0.85, "k_mesh": [6, 6, 1], "largest_force_eV_per_angstrom": 0.041, "relaxation_settled": true, "thickest_mixed_layer_angstrom": 0.0, "contact_atoms": 37, "contact_atoms_over_3.6_angstrom_from_the_semiconductors": 26, "structure_from_the_learned_potential": {"lattice_angstrom": [[6.153, 0.0, 0.0], [3.077, 5.329, 0.0], [-1.478, 2.497, 37.875]], "species": ["As", "As", "As", "Ni", "Ni", "As", "As", "As", "Ni", "Si", "Si", "Si", "Si", "C", "C", "C", "C", "Si", "Si", "Si", "Si", "C", "C", "C", "C", "Si", "Si", "Si", "Si", "C", "C", "C", "C", "Si", "Si", "Si", "Si", "C", "C", "C", "C", "Si", "Si", "Si", "Si", "C", "C", "C", "C", "Si", "Si", "Si", "Si", "C", "C", "C", "C", "Si", "Si", "Si", "Si", "C", "C", "C", "C", "Si", "Si", "Si", "Si", "C", "C", "C", "C", "Si", "Si", "Si", "Si", "Ni", "Ni", "Ni", "Ni", "As", "As", "As", "Ni", "Ni", "Ni", "As", "As", "As", "Ni", "Ni", "Ni", "As", "As", "As", "Ni", "Ni", "Ni", "As", "As", "As", "Ni", "Ni", "Ni"], "cartesian_positions_angstrom": [[6.689, 4.446, -15.295], [3.603, 2.678, -15.242], [6.687, 0.896, -15.247], [4.623, 0.891, -14.007], [7.697, 2.675, -13.971], [8.469, 4.473, -12.673], [5.748, 2.446, -12.676], [2.711, 1.081, -12.682], [4.609, 4.438, -12.626], [4.615, 4.442, -10.427], [7.729, 4.441, -10.386], [3.056, 1.746, -10.391], [6.138, 1.812, -10.387], [4.615, 0.891, -9.78], [3.092, 3.524, -9.768], [6.171, 3.584, -9.767], [1.506, 0.891, -9.769], [1.526, 0.891, -7.866], [3.083, 3.543, -7.866], [6.16, 3.565, -7.865], [4.616, 0.891, -7.867], [3.073, 0.011, -7.256], [3.072, 5.322, -7.255], [4.625, 2.666, -7.254], [1.539, 2.666, -7.252], [-0.0, -0.002, -5.35], [1.539, 2.665, -5.35], [6.153, 5.333, -5.35], [4.619, 2.665, -5.349], [4.616, 0.888, -4.724], [6.156, 3.555, -4.724], [1.537, 0.889, -4.724], [3.078, 3.551, -4.724], [4.615, 0.888, -2.831], [6.153, 3.553, -2.831], [1.538, 0.888, -2.831], [3.077, 3.553, -2.831], [3.077, 1.776, -2.204], [4.615, 4.441, -2.204], [6.153, 1.776, -2.204], [7.692, 4.441, -2.204], [3.077, 1.776, -0.317], [4.615, 4.441, -0.317], [6.153, 1.776, -0.317], [7.692, 4.441, -0.317], [0.0, 0.0, 0.307], [1.538, 2.664, 0.307], [6.153, 5.329, 0.307], [4.615, 2.664, 0.307], [0.0, 0.0, 2.2], [1.538, 2.664, 2.2], [6.153, 5.329, 2.2], [4.615, 2.664, 2.2], [3.077, 1.776, 2.831], [4.615, 4.441, 2.831], [6.153, 1.776, 2.831], [7.692, 4.441, 2.831], [3.07, 1.774, 4.726], [4.612, 4.439, 4.718], [6.155, 1.77, 4.702], [7.697, 4.444, 4.718], [4.621, 0.9, 5.347], [6.158, 3.54, 5.315], [1.523, 0.883, 5.363], [3.078, 3.551, 5.372], [6.169, 3.532, 7.179], [4.618, 0.912, 7.233], [1.515, 0.87, 7.265], [3.08, 3.549, 7.27], [6.156, 5.317, 7.741], [1.546, 2.639, 7.877], [4.643, 2.693, 7.903], [9.189, 5.322, 7.922], [6.35, 5.002, 9.534], [7.54, 2.922, 9.75], [4.84, 2.913, 9.825], [8.896, 5.258, 9.832], [4.772, 5.108, 10.99], [3.949, 1.093, 10.998], [6.258, 1.71, 11.211], [3.079, 3.424, 11.22], [2.122, 1.639, 12.369], [8.295, 5.187, 12.643], [5.19, 3.393, 12.644], [6.184, 5.26, 13.725], [6.331, 1.607, 13.824], [3.122, 3.308, 13.83], [4.192, 5.164, 15.077], [4.186, 1.608, 15.081], [7.247, 3.416, 15.078], [6.254, 5.136, 16.335], [6.189, 1.622, 16.345], [3.179, 3.44, 16.344], [5.21, 3.397, 17.65], [8.285, 5.176, 17.651], [2.13, 1.62, 17.513], [6.217, 5.208, 18.861], [6.267, 1.621, 18.882], [3.14, 3.361, 18.857], [4.176, 5.182, 20.142], [4.199, 1.618, 20.151], [7.253, 3.386, 20.146], [6.244, 5.155, 21.362], [6.22, 1.617, 21.5], [3.167, 3.413, 21.353]]}, "structure_relaxed_in_r2scan": {"lattice_angstrom": [[6.153, 0.0, 0.0], [3.077, 5.329, 0.0], [-1.486, 2.524, 37.94]], "species": ["As", "As", "As", "Ni", "Ni", "As", "As", "As", "Ni", "Si", "Si", "Si", "Si", "C", "C", "C", "C", "Si", "Si", "Si", "Si", "C", "C", "C", "C", "Si", "Si", "Si", "Si", "C", "C", "C", "C", "Si", "Si", "Si", "Si", "C", "C", "C", "C", "Si", "Si", "Si", "Si", "C", "C", "C", "C", "Si", "Si", "Si", "Si", "C", "C", "C", "C", "Si", "Si", "Si", "Si", "C", "C", "C", "C", "Si", "Si", "Si", "Si", "C", "C", "C", "C", "Si", "Si", "Si", "Si", "Ni", "Ni", "Ni", "Ni", "As", "As", "As", "Ni", "Ni", "Ni", "As", "As", "As", "Ni", "Ni", "Ni", "As", "As", "As", "Ni", "Ni", "Ni", "As", "As", "As", "Ni", "Ni", "Ni"], "cartesian_positions_angstrom": [[6.676, 4.443, -15.307], [3.614, 2.681, -15.255], [6.698, 0.868, -15.236], [4.62, 0.876, -13.991], [7.706, 2.665, -13.964], [8.479, 4.46, -12.665], [5.738, 2.457, -12.68], [2.713, 1.073, -12.669], [4.606, 4.448, -12.625], [4.613, 4.445, -10.432], [7.727, 4.441, -10.382], [3.058, 1.748, -10.384], [6.136, 1.812, -10.388], [4.616, 0.891, -9.771], [3.092, 3.528, -9.758], [6.166, 3.583, -9.76], [1.506, 0.892, -9.76], [1.523, 0.891, -7.869], [3.083, 3.542, -7.868], [6.16, 3.567, -7.869], [4.615, 0.89, -7.87], [3.072, 0.011, -7.248], [3.071, 5.322, -7.247], [4.625, 2.665, -7.247], [1.538, 2.666, -7.243], [-0.002, -0.002, -5.35], [1.538, 2.666, -5.349], [6.151, 5.333, -5.351], [4.618, 2.665, -5.351], [4.615, 0.889, -4.721], [6.154, 3.556, -4.721], [1.536, 0.889, -4.721], [3.078, 3.551, -4.721], [4.615, 0.888, -2.831], [6.153, 3.553, -2.831], [1.538, 0.888, -2.831], [3.077, 3.553, -2.831], [3.077, 1.776, -2.204], [4.615, 4.441, -2.204], [6.153, 1.776, -2.204], [7.692, 4.441, -2.204], [3.077, 1.776, -0.317], [4.615, 4.441, -0.317], [6.153, 1.776, -0.317], [7.692, 4.441, -0.317], [0.0, 0.0, 0.307], [1.538, 2.664, 0.307], [6.153, 5.329, 0.307], [4.615, 2.664, 0.307], [0.0, 0.0, 2.2], [1.538, 2.664, 2.2], [6.153, 5.329, 2.2], [4.615, 2.664, 2.2], [3.077, 1.776, 2.831], [4.615, 4.441, 2.831], [6.153, 1.776, 2.831], [7.692, 4.441, 2.831], [3.071, 1.772, 4.73], [4.614, 4.436, 4.72], [6.158, 1.765, 4.702], [7.7, 4.441, 4.72], [4.624, 0.898, 5.341], [6.162, 3.533, 5.307], [1.526, 0.878, 5.359], [3.08, 3.549, 5.369], [6.173, 3.523, 7.17], [4.619, 0.907, 7.229], [1.522, 0.86, 7.266], [3.082, 3.545, 7.272], [6.164, 5.302, 7.728], [1.551, 2.626, 7.869], [4.645, 2.688, 7.896], [9.19, 5.32, 7.918], [6.352, 4.98, 9.52], [7.534, 2.913, 9.742], [4.826, 2.946, 9.81], [8.87, 5.295, 9.824], [4.742, 5.149, 10.934], [3.937, 1.131, 10.927], [6.249, 1.751, 11.228], [3.048, 3.455, 11.209], [2.144, 1.624, 12.388], [8.222, 5.217, 12.64], [5.217, 3.48, 12.644], [6.194, 5.259, 13.853], [6.303, 1.645, 13.823], [3.112, 3.358, 13.812], [4.168, 5.19, 15.096], [4.19, 1.648, 15.093], [7.251, 3.422, 15.102], [6.257, 5.13, 16.379], [6.186, 1.628, 16.386], [3.185, 3.445, 16.363], [5.204, 3.403, 17.695], [8.283, 5.177, 17.683], [2.135, 1.63, 17.539], [6.216, 5.217, 18.893], [6.274, 1.647, 18.928], [3.114, 3.37, 18.895], [4.174, 5.197, 20.179], [4.18, 1.641, 20.192], [7.248, 3.415, 20.21], [6.228, 5.176, 21.436], [6.207, 1.638, 21.522], [3.174, 3.444, 21.425]]}}], "notes_on_the_results": {"notes": ["the search could add or remove atoms at the chemical potentials given, as if from a reservoir, and the interface energy includes what that gained; had the two crystals been their only source, with pure elements left over, the same cells would give 1.71 J/m², or less if those elements reacted in turn"]}, "run_times": ["structure search with the learned potential PET-MAD (105 atoms): 476 s on 16 vCPUs (Intel Xeon).", "r²SCAN relaxation in our DFT code (105 atoms): 185 s on 16 vCPUs (Intel Xeon).", "r²SCAN single point in our DFT code (105 atoms): 580 s on 16 vCPUs (Intel Xeon)."]}